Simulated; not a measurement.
{"property": "segregation of a dopant, solute or vacancy to a planar fault", "host": "Cu", "host_structure": "fcc", "fault": "intrinsic stacking fault on (1 1 1)", "guest": "Cr on a site of Cu", "series": ["Guests on sites of Cu at the intrinsic stacking fault on (1 1 1) in fcc Cu"], "definition": "A segregation energy is that of the cell with the guest at a site, less that with it at the reference, 11.4 Å from the fault's middle. A negative one means that the fault binds the guest.", "method": "r²SCAN, with plane waves and PAW, in a fixed periodic cell of 132 sites, in which the faults lie 23 Å apart and the guest 8.8 Å from its images. The learned potential PET-MAD, which knows no charge, relaxed 15 starts, with the guest or its neighbours pushed off each site. r²SCAN relaxed every atom, from each ideal site, keeping each start's symmetry. The plane waves faded out smoothly about a cutoff of 480 eV, with Gaussian smearing of 0.2 eV, and energies are taken to zero width. It was relaxed on 4×4×1 k-points, and its energy is on 7×7×2. The DFT code's search for lower electronic states ran on each final structure, on the coarser mesh, and included magnetic ones. PBEsol and RPBE repeated the main sites as single points on r²SCAN's structures, at 390 and 390 eV. The structures were scaled by 0.997 for PBEsol and 1.027 for RPBE, which brings the pure host to that functional's own volume. There is no spin–orbit coupling, and no vibration or temperature. Neighbours are listed out to 3.08 Å, or to 1.22 times the nearest one's distance if that is more.", "known_errors": "No segregation energy has been checked directly. The changes that they imply in an intrinsic fault's energy missed their check against four measured alloys of Cu and Ag, with 5 to 10% of solute: all fell, as measured, but the median error was 75% (8 mJ/m²), and the three of Cu fell too far. Wider or longer cells, or denser k-meshes, moved the energies of ten substitutional solutes in nonmagnetic elemental metals by 0.005 eV (5%) on average, and at most by 0.02. Larger cells weren't tried in compounds. A search with three times the starts and no symmetry changed one of 13 cases drawn at random, none of them an interstitial, by over 0.01 eV. That was Ni in TiN, by 0.06, which can leave its site in several directions. A metal's expansion is an estimate, corrected by the finer mesh's stress and a guessed stiffness, and can differ by 0.05 Å from its relaxed structure's.", "segregation_energy_on_the_site_nearest_the_fault's_middle_eV": {"r2SCAN": -0.011, "PBEsol": 0.001, "RPBE": -0.004}, "agreement": "A method is within 0.01 of zero, so the sign is unsure. They span 0.012, or 225% of their mean size.", "sites": [{"height_ang": -1.04, "segregation_energy_eV": {"r2SCAN": -0.011, "PBEsol": 0.001, "RPBE": -0.004}, "r2SCAN": {"without_the_guest": {"stacking": "hexagonal", "neighbours_ang": "9 Cu at 2.529, 3 Cu at 2.535", "bader_charge_e": 0.0}, "neighbours_ang": "6 Cu at 2.562, 6 Cu at 2.575", "move_off_the_site_ang": 0.0, "bader_charge_e": 0.75, "moment_muB": 3.41, "segregation_on_the_coarser_mesh_eV": -0.006}}, {"height_ang": -3.1, "segregation_energy_eV": {"r2SCAN": -0.01, "PBEsol": -0.01, "RPBE": -0.006}, "r2SCAN": {"without_the_guest": {"stacking": "cubic", "neighbours_ang": "12 Cu at 2.528", "bader_charge_e": 0.0}, "neighbours_ang": "6 Cu at 2.560, 6 Cu at 2.570", "move_off_the_site_ang": 0.0, "bader_charge_e": 0.75, "moment_muB": 3.39, "segregation_on_the_coarser_mesh_eV": -0.01}}, {"height_ang": -5.17, "segregation_energy_eV": {"r2SCAN": -0.005}, "r2SCAN": {"without_the_guest": {"stacking": "cubic", "neighbours_ang": "12 Cu at 2.528", "bader_charge_e": 0.0}, "neighbours_ang": "6 Cu at 2.560, 6 Cu at 2.570", "move_off_the_site_ang": 0.0, "bader_charge_e": 0.75, "moment_muB": 3.39, "segregation_on_the_coarser_mesh_eV": -0.001}}, {"height_ang": -9.3, "segregation_energy_eV": {"r2SCAN": -0.001}, "r2SCAN": {"without_the_guest": {"stacking": "cubic", "neighbours_ang": "12 Cu at 2.528", "bader_charge_e": 0.0}, "neighbours_ang": "6 Cu at 2.560, 6 Cu at 2.570", "move_off_the_site_ang": 0.0, "bader_charge_e": 0.75, "moment_muB": 3.39, "segregation_on_the_coarser_mesh_eV": -0.001}}, {"height_ang": 11.36, "role": "the reference", "stands_at_eV": 0.0, "r2SCAN": {"without_the_guest": {"stacking": "cubic", "neighbours_ang": "12 Cu at 2.528", "bader_charge_e": 0.0}, "neighbours_ang": "6 Cu at 2.560, 6 Cu at 2.570", "move_off_the_site_ang": 0.0, "bader_charge_e": 0.75, "moment_muB": 3.39}}], "change_in_the_fault's_energy_for_each_percent_of_those_sites_mJ_per_m2": {"about": "It's an estimate for dilute guests spread at random, with no segregation. One part sums the energies on the 6 atomic planes of Cu nearest the fault, and is uncertain by about 0.9, from the reference alone. The other is from the fault's own stress, as each per cent changes the lattice by +0.114%, taken as alike along all axes.", "r2SCAN": -1.2, "its_parts": {"from_the_sites": -1.5, "from_the_lattice": 0.4}}, "relaxation_volume_at_the_reference_from_the_cell's_pressure_r2SCAN_ang3": 3.9, "clean_fault_r2SCAN": {"energy_mJ_per_m2": 50.4, "expansion_along_the_normal_ang": 0.01, "volume_for_each_site_ang3": 11.43}, "perfect_crystal_r2SCAN": {"space_group": "Fm-3m (225)", "unstrained_cell_to_which_the_indices_refer": {"a_ang": 3.576, "b_ang": 3.576, "c_ang": 3.576, "alpha": 90.0, "beta": 90.0, "gamma": 90.0}, "bulk_modulus_at_fixed_shape_and_sites_GPa": 162}, "structures_r2SCAN": {"about": "The atoms are those nearest the guest, in Å from it, with z along the fault's normal.", "cell_ang": [[7.585, -4.379, 0.0], [0.0, 8.759, 0.0], [0.0, 0.0, 22.719]], "at_a_height_of_-1.04_ang": ["Cr 0.000 0.000 0.000", "Cu 1.291 2.213 -0.001", "Cu 2.562 0.011 -0.001", "Cu -1.271 -2.225 -0.001", "Cu 1.271 -2.225 -0.001", "Cu -2.562 0.011 -0.001", "Cu -1.291 2.213 -0.001", "Cu 1.282 0.740 -2.105", "Cu 0.000 -1.481 -2.105", "Cu -1.282 0.740 -2.105", "Cu 1.283 0.741 2.107", "Cu 0.000 -1.481 2.107", "Cu -1.283 0.741 2.107", "Cu -2.515 -1.452 -2.065", "Cu 2.515 -1.452 -2.065", "Cu 0.000 2.904 -2.065", "Cu -2.516 -1.453 2.073", "Cu 2.516 -1.453 2.073", "Cu 0.000 2.905 2.073", "Cu 0.000 0.000 4.152", "Cu -3.783 -2.184 0.001", "Cu 0.000 4.368 0.001", "Cu 3.783 -2.184 0.001", "Cu 1.261 -3.662 -2.076", "Cu -2.541 2.923 -2.076", "Cu 1.263 -3.660 2.082", "Cu -2.538 2.924 2.082", "Cu -1.265 -0.730 -4.150", "Cu 0.000 1.460 -4.150", "Cu 1.265 -0.730 -4.150"], "at_the_reference": ["Cr 0.000 0.000 0.000", "Cu 1.280 2.217 0.000", "Cu 2.560 0.000 0.000", "Cu -1.280 -2.217 0.000", "Cu 1.280 -2.217 0.000", "Cu -2.560 0.000 0.000", "Cu -1.280 2.217 0.000", "Cu 1.283 0.740 -2.100", "Cu -1.283 -0.740 2.100", "Cu 1.283 -0.740 2.100", "Cu 0.000 -1.481 -2.100", "Cu 0.000 1.481 2.100", "Cu -1.283 0.740 -2.100", "Cu 2.519 1.454 2.065", "Cu -2.519 -1.454 -2.065", "Cu 0.000 -2.909 2.065", "Cu 2.519 -1.454 -2.065", "Cu -2.519 1.454 2.065", "Cu 0.000 2.909 -2.065", "Cu 3.793 2.190 0.000", "Cu 0.000 4.379 0.000", "Cu 3.793 -2.190 0.000", "Cu 2.538 -2.923 2.072", "Cu 1.263 -3.660 -2.072", "Cu -1.263 3.660 2.072", "Cu -2.538 2.923 -2.072", "Cu 1.264 0.730 4.145", "Cu -1.264 -0.730 -4.145", "Cu 0.000 -1.460 4.145", "Cu 1.264 -0.730 -4.145"]}, "run_times": ["r²SCAN relaxation of the perfect crystal, in the DFT code (1 atoms): 12 s on 8 vCPUs (AMD EPYC).", "r²SCAN relaxation of a fault, with single points of it and of the perfect crystal, in the DFT code (11 atoms): 221 s on 16 vCPUs (AMD EPYC).", "a search of a guest's sites and forms on the learned potential PET-MAD (132 atoms): 71 s on 16 vCPUs (AMD EPYC).", "r²SCAN runs of the wide cell without a guest, in the DFT code, 2 runs (132 atoms): 68 to 160 s each on 16 vCPUs (AMD EPYC).", "r²SCAN relaxation and single point of a guest at one site, in the DFT code, 5 runs (132 atoms): 373 to 783 s each on 16 vCPUs (AMD EPYC).", "PBEsol search for the perfect crystal's volume, in the DFT code (1 atoms): 4 s on 8 vCPUs (AMD EPYC).", "PBEsol single points on r²SCAN's structures, in the DFT code, 3 runs (132 atoms): 264 to 534 s each on 16 vCPUs (AMD EPYC).", "RPBE search for the perfect crystal's volume, in the DFT code (1 atoms): 6 s on 8 vCPUs (AMD EPYC).", "RPBE single points on r²SCAN's structures, in the DFT code, 3 runs (132 atoms): 209 to 444 s each on 16 vCPUs (AMD EPYC)."]}